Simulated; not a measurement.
{"formula": "YNbO4", "space_group": "I4_1/a", "property": "Seebeck coefficient against doping and temperature", "of": {"carriers": "holes"}, "method": {"name": "Boltzmann equation at a constant relaxation time, on r²SCAN's bands with spin–orbit coupling", "program": "The DFT code and BoltzTraP2 26.3.1"}, "notes": ["BoltzTraP2 interpolated the bands from 231 k-points that symmetry leaves distinct, and misses further points near the edges by about 1 meV.", "Each mass is that of one parabolic band with as many holes and the same conductivity or Seebeck coefficient.", "The values without an axis are for grains of all orientations side by side.", "While one sign of carrier conducts, the coefficient depends on how the relaxation time changes with energy, and not on its length. The second set of values has scattering in proportion to the density of states, which in doped crystals missed measurements by more, nearly always falling short, and sometimes had the wrong sign.", "Doping only moves the Fermi level in the static crystal's bands, which is crude at 10²¹ per cm³. Phonon drag and polarons are left out, and whether the crystal can be so doped or so heated isn't calculated.", "The remaining notes are on the crystal's structure and ground state.", "A measured crystal that otherwise matches it is reported with a distortion to a lower symmetry, which the calculated one lacks.", "In a wide-gap oxide of Ti, V, Nb, Ta, Mo or W, the gap in r²SCAN is typically 0 to 15% below the measured edge of absorption, by our tests."], "caution": "Some of these results are doubtful; see the notes after them.", "structure": {"origin_choice": 2, "cell": {"a": 5.198, "c": 10.983}, "sites": [["Y", "4a", 0, 0.25, 0.125], ["Nb", "4b", 0, 0.25, 0.625], ["O", "16f", 0.1774, 0, 0.2853]], "relaxed_in": "r²SCAN", "starting_structure": "a calculated one from the Materials Project"}, "values": {"net_doping_per_cm3": [1e+18, 1e+19, 1e+20, 1e+21], "seebeck_coefficient_microvolt_per_K": {"300 K": [736, 538, 342, 161], "600 K": [812, 613, 415, 219], "900 K": [846, 648, 449, 251]}, "seebeck_coefficient_with_scattering_by_density_of_states_microvolt_per_K": {"300 K": [648, 450, 260, 112], "600 K": [757, 559, 362, 174], "900 K": [807, 608, 410, 216]}, "seebeck_coefficient_by_axis_microvolt_per_K": {"a": {"300 K": [731, 533, 338, 160], "600 K": [810, 612, 414, 219], "900 K": [846, 647, 449, 251]}, "c": {"300 K": [749, 551, 354, 164], "600 K": [815, 616, 418, 221], "900 K": [847, 649, 450, 252]}}, "conductivity_over_relaxation_time_1e18_per_ohm_m_s": {"300 K": [0.0099, 0.099, 0.99, 9.3], "600 K": [0.008, 0.08, 0.8, 7.6], "900 K": [0.0063, 0.063, 0.62, 6.0]}, "conductivity_over_relaxation_time_by_axis_1e18_per_ohm_m_s": {"a": {"300 K": [0.011, 0.11, 1.1, 11], "600 K": [0.0091, 0.09, 0.9, 8.5], "900 K": [0.0071, 0.071, 0.7, 6.7]}, "c": {"300 K": [0.0069, 0.069, 0.7, 7.0], "600 K": [0.006, 0.06, 0.59, 5.7], "900 K": [0.0047, 0.047, 0.47, 4.5]}}, "fermi_level_below_the_valence_band_top_eV": {"300 K": [-0.15, -0.09, -0.03, 0.05], "600 K": [-0.37, -0.25, -0.13, 0.0], "900 K": [-0.61, -0.43, -0.25, -0.06]}, "conductivity_mass_in_electron_masses": {"300 K": [2.8, 2.8, 2.9, 3.0], "600 K": [3.5, 3.5, 3.5, 3.7], "900 K": [4.5, 4.5, 4.5, 4.7]}, "seebeck_mass_in_electron_masses": {"300 K": [6.5, 6.5, 6.6, 6.8], "600 K": [5.9, 5.9, 5.9, 5.7], "900 K": [5.1, 5.1, 5.1, 4.9]}, "highest_power_factor_over_relaxation_time_1e10_W_per_m_K2_s": {"300 K": 24, "600 K": 36, "900 K": 38}, "doping_at_that_power_factor_per_cm3": {"300 K": 1e+21, "600 K": 1e+21, "900 K": 1e+21}, "seebeck_coefficient_at_that_power_factor_microvolt_per_K": {"300 K": 161, "600 K": 219, "900 K": 251}, "gap_of_these_bands_eV": 4.36}, "ground_state": {"method": "r²SCAN", "program": "dft", "energy_above_hull_meV_per_atom": 0, "magnetic_order": "none"}, "notes_on_the_results": {"notes": ["The bands have a gap of 4.36 eV, against a gap of 4.36 eV without spin–orbit coupling.", "Within 0.3 eV of their top, the valence bands have maxima at the zone-boundary point k = (0, 0, 1) (one valley, shared by 2 bands) and at a point near k = (0.36, 0.19, 0) (4 valleys, 0.25 eV lower). Here k is in the reciprocal axes of the conventional cell. Valleys with a barrier of under 15 meV between them count as one.", "The highest power factor is sought among the dopings of 10¹⁷ to 10²¹ per cm³ that give the coefficient the carriers' own sign, and leave the Fermi level within 0.5 eV of the gap. At 300, 600 and 900 K it is still rising at one of those limits."], "on_the_method": {"known_error": "In our only tests with gaps over 1 eV in r²SCAN, on three oxides and TiCoSb, whose gaps reach 2.2 eV, it fell short of all 14 measured coefficients, typically by a third."}}, "run_times": {"this_property": ["r²SCAN+SOC single point with band energies, 3 runs (12 atoms, 75 k-points): from 6 s (bands at 27 k-points) to 25 s (bands at 205 k-points) on 16 vCPUs (AMD EPYC), summing to 39 s.", "BoltzTraP2, band interpolation and Boltzmann transport (12 atoms, 11 bands, 231 irreducible k-points): 8 s on 4 vCPUs (AMD EPYC).", "BoltzTraP2, band interpolation and search for valleys (12 atoms, 11 bands, 231 irreducible k-points): 3 s on 4 vCPUs (AMD EPYC).", "Together these used 11 vCPU-minutes."]}}